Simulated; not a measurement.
{"formula": "TiAl", "space_group": "P4/mmm", "property": "relaxed structure and ground state", "method": {"name": "r²SCAN+rVV10", "program": "dft", "in_general": "The crystal is relaxed with density functional theory in a plane-wave PAW code, using r²SCAN+rVV10, with spin. That is r²SCAN, a meta-GGA functional, with the nonlocal rVV10 term for dispersion forces. DFT starts from a learned potential's guess (PET-MAD or PET-OMat) where that lies near the starting structure, and from the starting structure too where the guess goes far. A few collinear magnetic orders are tried wherever a moment survives, and the relaxation keeps the starting symmetry unless such an order lowers it. All this is at 0 K, for perfectly ordered crystals, without zero-point energy, spin–orbit coupling or a Hubbard U."}, "values": {"volume_Å3_per_atom": 15.99, "density_g_per_cm3": 3.89, "formation_energy_eV_per_atom": -0.443, "cohesive_energy_eV_per_atom": 4.77, "band_gap_eV": 0.0, "magnetic_order": "antiferromagnetic", "net_spin_moment_μB_per_formula_unit": 0.0, "largest_atomic_spin_moment_μB": 0.31}, "structure": {"cell": {"a": 2.805, "c": 4.065}, "sites": [["Ti", "1a", 0, 0, 0], ["Al", "1d", 0.5, 0.5, 0.5]], "relaxed_in": "r²SCAN+rVV10", "starting_structure": "a calculated one from the Materials Project", "before_relaxation": {"space_group": "P4/mmm", "cell": {"a": 2.811, "c": 4.066}, "sites": [["Ti", "1a", 0, 0, 0], ["Al", "1d", 0.5, 0.5, 0.5]]}}, "notes_on_the_results": {"notes": ["Relaxed TiAl: space group P4/mmm, 2 atoms in the primitive cell, 15.99 Å³ per atom, 3.89 g/cm³", "Neighbours: Ti has 4 Ti at 2.81 Å and 8 Al at 2.84 Å [cuboctahedron]. Al has 4 Al at 2.81 Å and 8 Ti at 2.84 Å [cuboctahedron].", "Formation energy: −0.443 eV per atom, from ω-Ti (space group P6/mmm, lower in r²SCAN+rVV10 than its usual form) and fcc Al (space group Fm-3m).", "Magnetism: undecided, since the lowest states are too close to rank with confidence. The results here are for one of them, which is antiferromagnetic, with no net moment. Spins are opposed in all of the Ti–Ti pairs at 2.81 Å and in none at 3.97 Å. The spins form alternating (111) layers, 1.8 Å apart. The moments within atomic spheres, whose radii are about 0.4 of each atom's shortest bond and so grow with it, are Ti ±0.31 μB. A first search missed these moments, which only some starts reach. DFT often gives such a metal moments that the real one lacks, so these may not be real.", "This is the lowest state found from eight collinear starts. On the structure relaxed from parallel spins, rougher runs with fewer k-points give the states these energies in meV per Ti, by the share of Ti–Ti pairs that are opposed: this order (all at 2.81 Å), −0.7; no moments, 0. With each relaxed and with the full k-points, this state lies 0.7 meV per Ti below the state without moments.", "Band gap (r²SCAN+rVV10): none, so it is a metal. The density of states at the Fermi level, averaged over about 0.1 eV, is 0.76 per eV per atom."]}, "run_times": {"this_calculation": ["r²SCAN+rVV10 single point, 11 runs: from 2 s (2 atoms, 1,694 k-points, light settings) to 69 s (4 atoms, 864 k-points, spin-polarised, light settings) on 4 vCPUs, summing to 3.6 min.", "r²SCAN+rVV10 relaxation (2 atoms, 2,700 k-points, 4 steps): 34 s on 4 vCPUs (Intel Xeon).", "r²SCAN+rVV10 relaxation, 3 runs: from 11 s (2 atoms, 6,358 k-points, 4 steps) to 97 s (4 atoms, 3,200 k-points, spin-polarised, 5 steps) on 16 vCPUs, summing to 2.0 min.", "r²SCAN+rVV10 single point with band energies (4 atoms, 3,200 k-points, bands at 278 k-points, spin-polarised): 25 s on 16 vCPUs (Intel Xeon).", "Together these used 55 vCPU-minutes."]}}